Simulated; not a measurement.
{"formula": "C12H8INO2", "space_group": "Fdd2", "property": "relaxed structure and formation energy", "method": {"name": "r²SCAN+rVV10", "program": "dft", "known_error": "On molecular and organic crystals with hydrogen in our tests, none with a Hubbard U, it put 14 formation energies 0.1 eV per atom below their measured enthalpies, and made volumes 5% too small, on average. Its competing phases and elements may have used any of our builds. Put on one zero, their energies agreed within 0.13 meV per atom in nine of ten, but about one magnetic run in fifty ended in another state."}, "notes": ["A learned potential took the relaxation's first steps, and DFT finished it. No distortion of lower symmetry was looked for, except any that an order of spins or orbitals brings, so the crystal may be unstable against one.", "The values with spin–orbit coupling rest on a further run, with no atom moved. All the others leave it out.", "The hull is built from a list of measured and predicted phases of these elements, in the same method. Most of those were relaxed by a learned potential and then loosely by DFT, which in a few left the potential's cell as it was.", "The formation energy leaves out zero-point energy, which matters with so much hydrogen.", "The cohesive energy is relative to free atoms, and not to free molecules.", "An organic compound can lie far above the hull and still keep, since its bonds change only over high barriers.", "The groups are judged by their atoms' distances, and leave out bonds to metals.", "A label such as C1 counts that element's sites, in the structure's order.", "The formation energy is relative to graphite, H₂ molecules, O₂ molecules, N₂ molecules and solid I₂.", "Our list of phases has no other structure of this formula, so none was compared."], "caution": "Some of these results are doubtful; see the notes after them.", "structure": {"cell": {"a": 7.836, "b": 18.549, "c": 14.26}, "sites": [["C", "8a", 0, 0, 0], ["C", "8a", 0, 0, 0.103], ["C", "8a", 0, 0, 0.2974], ["C", "8a", 0, 0, 0.8039], ["C", "16b", 0.0128, 0.0653, 0.25], ["C", "16b", 0.0152, 0.0647, 0.1532], ["C", "16b", 0.0951, 0.0514, 0.8523], ["C", "16b", 0.0942, 0.0512, 0.9496], ["H", "16b", 0.0173, 0.1154, 0.2888], ["H", "16b", 0.0248, 0.1155, 0.1163], ["H", "16b", 0.079, 0.3407, 0.2365], ["H", "16b", 0.0806, 0.3414, 0.0649], ["O", "16b", 0.0125, 0.0581, 0.4399], ["N", "8a", 0, 0, 0.3989], ["I", "8a", 0, 0, 0.6566]], "relaxed_in": "r²SCAN+rVV10", "before_relaxation": {"source": "a measured one from the Crystallography Open Database", "space_group": "Fdd2", "cell": {"a": 8.215, "b": 18.892, "c": 14.4}, "sites": [["C", "8a", 0, 0, 0], ["C", "8a", 0, 0, 0.1037], ["C", "8a", 0, 0, 0.2936], ["C", "8a", 0, 0, 0.8057], ["C", "16b", 0.0145, 0.0633, 0.2485], ["C", "16b", 0.0172, 0.063, 0.1526], ["C", "16b", 0.0924, 0.0486, 0.8528], ["C", "16b", 0.0938, 0.0487, 0.9494], ["H", "16b", 0.0225, 0.1055, 0.2815], ["H", "16b", 0.0305, 0.1054, 0.1205], ["H", "16b", 0.0923, 0.3314, 0.2309], ["H", "16b", 0.0958, 0.3315, 0.0702], ["O", "16b", 0.0126, 0.0567, 0.4371], ["N", "8a", 0, 0, 0.3968], ["I", "8a", 0, 0, 0.6594]]}}, "values": {"formation_energy_eV_per_atom": -0.004, "energy_above_hull_meV_per_atom": 388, "cohesive_energy_eV_per_atom": 5.13, "band_gap_eV": 1.86, "gap_is_direct": false, "least_direct_gap_eV": 1.98, "density_g_per_cm3": 2.08, "volume_Å3_per_atom": 10.79, "magnetic_order": "none", "formation_energy_with_spin_orbit_eV_per_atom": -0.003, "band_gap_with_spin_orbit_eV": 1.83, "least_direct_gap_with_spin_orbit_eV": 1.95, "covalent_groups_of_non_metals_per_formula_unit": {"C12H8INO2": 1}, "dimensions_of_bonding": 0, "is_polar": true, "nearest_neighbours_Å": {"C–H": 1.08, "O–N": 1.23, "C–C": 1.38, "C–I": 2.1}, "neighbours": {"C1 and C2": "3 C at 1.40 to 1.47 Å", "C3": "2 C at 1.39 Å and 1 N at 1.45 Å", "C4": "2 C at 1.39 Å (121° apart) and 1 I at 2.10 Å", "C5, C6, C7 and C8": "1 H at 1.08 Å and 2 C at 1.38 to 1.40 Å (C–C–C 119 to 121°)", "H1, H2, H3 and H4": "1 C at 1.08 Å", "O": "1 N at 1.23 Å", "N": "2 O at 1.23 Å (123° apart) and 1 C at 1.45 Å", "I": "1 C at 2.10 Å"}, "lowest_mixture_of_other_formulas": [{"formula": "C", "share_of_atoms": 0.5}, {"formula": "H2O", "space_group": "R-3", "share_of_atoms": 0.25, "formation_energy_eV_per_atom": -1.067, "structure_is_from": "the Materials Project"}, {"formula": "NH4I", "space_group": "P4/nmm", "share_of_atoms": 0.25, "formation_energy_eV_per_atom": -0.499, "structure_is_from": "the Materials Project"}], "energy_above_that_mixture_meV_per_atom": 388}, "measured": ["Measured at an unlisted temperature: a = 8.215 Å, b = 18.892 Å and c = 14.400 Å (Labat et al., CrystEngComm, 2010; COD 7211840). The relaxed volume is 7.3% smaller. In the measured cell, the relaxed fractional coordinates put every atom but H within 0.06 Å of its measured place, and every H within 0.24 Å. A measured place of H is often rough, above all where it was found with X-rays, which hardly see H and put it too near the atom that it is bonded to.", "Measured: volume 11.64 Å³/atom (293 K, diffraction)."], "notes_on_the_results": {"notes": ["Its volume ends 7% smaller than in the measured structure from which it began. The calculation leaves out thermal and zero-point expansion.", "The strongest bonds, judged by their lengths, form separate C₁₂H₈O₂NI groups, and the shortest contact between those is H–H at 2.33 Å. Between atoms other than H it is C–O at 3.12 Å.", "No moments survive from a start with parallel spins.", "The band gap is indirect, from the zone-boundary point k = (0, 0, 1) to a point near k = (0.26, 0, 0). The least direct gap lies at a point near k = (0.12, 0.92, 1). Here k is in the reciprocal axes of the conventional cell.", "In our tests on crystals of molecules, so narrow a gap in r²SCAN+rVV10 was typically 25 to 40% narrower than HSE06's, which may itself be too narrow."]}, "run_times": {"relaxation_and_ground_state": ["The learned potential PET-MAD, first guess at the structure, which DFT may not use (48 atoms): 39 s on 4 vCPUs (AMD EPYC).", "r²SCAN+rVV10 single point, 2 runs (48 atoms, 3×3×3 k-mesh): 8 s and 20 s (spin-polarised) on 16 vCPUs.", "r²SCAN+rVV10 relaxation, 2 runs (48 atoms): 29 s (3×3×3 k-mesh, 12 steps) and 34 s (96 k-points, 2 steps) on 16 vCPUs.", "r²SCAN+rVV10 single point with band energies, 3 runs (48 atoms, 3×3×3 k-mesh): from 12 s (bands at 15 k-points) to 50 s (bands at 47 k-points) on 16 vCPUs, summing to 81 s.", "r²SCAN+rVV10+SOC single point with band energies (48 atoms, 3×3×3 k-mesh, bands at 12 k-points): 32 s on 16 vCPUs (AMD EPYC).", "Together these used 57 vCPU-minutes."]}}